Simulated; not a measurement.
{"formula": "BaPdSi", "space_group": "P2_13", "property": "Bader charges", "method": {"name": "r²SCAN, with Bader's analysis of the density", "program": "our DFT code", "known_error": "In our tests on over 100 crystals, our DFT code's and VASP's mean charges of an element differed by 0.01 e in the median, and by about 0.3 e at most, in perchlorates, where our DFT code's match a calculation with all the electrons."}, "notes": ["A Bader charge is not an oxidation state: in a salt it's usually smaller, and in an alloy it also counts how the atoms share the space.", "Our own script averages the atoms' charges, and gives any maximum of the density on a bond between two like atoms of a non-metal or metalloid to those atoms.", "Electrons between the atoms, as in an electride, count as an atom's unless the density has a maximum there."], "caution": "The crystal's structure or ground state is in some doubt; see the notes after the results.", "structure": {"cell": {"a": 6.703}, "sites": [["Ba", "4a", 0.1132, 0.1132, 0.1132], ["Pd", "4a", 0.845, 0.845, 0.845], ["Si", "4a", 0.4047, 0.4047, 0.4047]], "relaxed_in": "r²SCAN", "starting_structure": "a calculated one from the Materials Project"}, "values": {"mean_charges_e": {"Ba": 1.24, "Pd": -1.16, "Si": -0.09}, "mean_basin_volumes_Å3": {"Ba": 27.2, "Pd": 26.1, "Si": 21.9}}, "ground_state": {"method": "r²SCAN", "program": "our DFT code", "energy_above_hull_meV_per_atom": 0, "magnetic_order": "none"}, "notes_on_the_results": {"notes": ["The remaining notes are on the crystal's structure and ground state.", "Learned potentials relaxed some other structures of this formula and put them higher, and DFT didn't calculate them, so one may still be lower."]}, "run_times": {"this_property": ["Our DFT code, r²SCAN single point with Bader charges (12 atoms, 432 k-points): 23 s on 4 vCPUs (AMD EPYC)."]}}